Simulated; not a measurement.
{"title": "First ligand exchange, on aminated monoclinic HfO₂(001), with 3.8 bridging NH₂ and 3.8 bridging OH per nm²: Hf(NMe₂)₄ binds at N–H and loses NMe₂ as HNMe₂", "sort": "first ligand exchange", "process": "Steps of this sort occur in a precursor's half-cycle of atomic layer deposition. These molecules and this surface are one of many combinations that were calculated for comparison, and need not be a working process.", "equation": "N–H* + Hf(NMe₂)₄ → N–Hf(NMe₂)₃* + HNMe₂", "notation": "A star marks what is bound to the surface. NMe₂ is dimethylamido.", "surface": "aminated monoclinic HfO₂(001), with 3.8 bridging NH₂ and 3.8 bridging OH per nm²", "molecules": ["Hf(NMe₂)₄, tetrakis(dimethylamido)hafnium (TDMAH)", "HNMe₂, dimethylamine"], "series": [{"series": "on several surfaces: Hf(NMe₂)₄ binds at X–H and loses NMe₂ as HNMe₂", "what_changes": "the surface", "here": "aminated monoclinic HfO₂(001), with 3.8 bridging NH₂ and 3.8 bridging OH per nm²"}, {"series": "on aminated monoclinic HfO₂(001), with 3.8 bridging NH₂ and 3.8 bridging OH per nm²: M(NMe₂)₄ binds at N–H and loses NMe₂ as HNMe₂", "what_changes": "the central atom M", "here": "Hf"}, {"series": "on aminated monoclinic HfO₂(001), with 3.8 bridging NH₂ and 3.8 bridging OH per nm²: HfL₄ binds at N–H and loses L as HL", "what_changes": "the ligand L", "here": "NMe₂"}], "method": {"slab": "The slab was cut from the bulk crystal, with 4 trilayers, of which the lowest is held. NH₃ was split on it, at places that were sought with the learned potential PET-MAD and ranked in r²SCAN+rVV10. Its back has the same ending, which is held too. The cell has r²SCAN+rVV10's own lattice constants. For this record DFT relaxed all but the 40 held atoms of the slab's 128 (Hf₃₂N₈H₂₄O₆₄), in a periodic cell of 10.18 by 10.37 Å at 90° (1.06 nm²) that is 32.5 Å high.", "dft": "Plane-wave PAW DFT in our DFT code, with a cutoff of 540 eV (around which the plane waves fade out), the Γ point alone, Gaussian smearing of 0.01 eV and a dipole correction. Each gas is one molecule in a box, at the same cutoff. Structures were converged on r²SCAN+rVV10's own forces, to 0.03 eV/Å unless a doubt says otherwise, by our optimiser, in which a learned potential only chooses the next point. Each energy is then a single point with a search for lower electronic states, magnetic ones included. The values in HSE06-D3(BJ), rev-vdW-DF2, RPBE and ωB97M-V are such single points on r²SCAN+rVV10's structures, and not those methods' own minima or saddles. RPBE has no dispersion term, so can put a state that dispersion binds, as it does a large adsorbed molecule, far too high.", "search": "Paths were searched with the potential PET-MAD (PET-MAD-S 1.6, learned from r²SCAN without spin), with D3(BJ) added. From 2 choices of reacting atoms it relaxed 224 poses with the bonds half made, tried to climb from 32 of them to saddles, and drove the bonds from 20 other starts, and found 51 paths, repeats included. A second learned potential made 192 further searches for saddles and relaxed 200 poses of the adsorbed gas. 4 of the lowest paths were then tried in DFT. The record gives one that runs downhill from the gas if there is one, and otherwise the lowest, preferring those without side reactions. Each saddle has a negative curvature in DFT, and was followed down on both sides. A lower path, or another reaction altogether, may exist. Any barrier between the gas and the path's start wasn't searched for in DFT.", "zero_point_terms": "They are harmonic, from the vibrations of 18 atoms at and around the reacting bonds, with all the others held. Each is for r²SCAN+rVV10's own states, and needn't suit a method whose value is between others. None is given for a value whose free molecule isn't wholly among those atoms.", "warnings": "The optimiser's points go through the program's interface for dynamics, which can warn of a trajectory's energy whenever the search jumps to an unrelated structure. A real change of electronic state at a given structure shows against its single point, and is then listed as a doubt."}, "known_errors": ["This sort of step missed our check against measurements. Against 4 measured apparent activation energies, of silanes with silica's OH and of water with Al–CH₃, with zero-point terms added, r²SCAN+rVV10 was off by 0.27 eV on average (31% of their mean size), and too low in 2. On the same structures the error was 0.26 eV (30%) in HSE06-D3(BJ), 0.28 eV (33%) in rev-vdW-DF2, 0.48 eV (56%) in RPBE. Of 5 differences over 0.3 eV between those cases, r²SCAN+rVV10 had the right sign in 3, and was off by 0.45 eV (55%) on average. One reference was measured in supercritical CO₂, and one is our slope through two measured rates. No barrier of a metal precursor, or on a nitride, was checked. As a rough test of energies, one molecule's ligand exchanges in r²SCAN+rVV10 released this share of a whole cycle's measured heat, which includes the film's condensation: 72% for Al₂O₃.", "In 97 random steps of this kind, searched with one potential, a second search with twice the tries found a path more than 0.1 eV lower, or one with no barrier, in 16, where barriers averaged 0.9 eV. Three slower ones hadn't ended, and neither search can find a mechanism that wasn't among its routes.", "On our structures, mostly of non-metals, VASP's single points repeated 133 of r²SCAN+rVV10's barriers to 0.008 eV on average (1% of their mean size), and 159 reaction energies to 0.012 eV (1%). A finer k-mesh moved such values by under 0.01 eV on average (under 1%), and by 0.17 eV at most.", "Energies are electronic ones, extrapolated to no smearing, with no zero-point, thermal or entropy terms and no spin–orbit coupling. They hold for this slab and coverage, and the slab's size wasn't varied for this case."], "reacting_bonds": {"site_and_mechanism": "at an NH₂ bonded to two Hf, with that group's own hydrogen", "bonds_to_form": ["H126–N140", "Hf129–N117"], "bonds_to_break": ["N117–H126"], "bonds_free_to_break_or_stay": ["Hf129–N140"]}, "outcome": "One saddle was found on the path.", "values": [{"quantity": "barrier", "definition": "The energy of the saddle less that of the adsorbed complex. The path itself starts 0.37 eV above the latter, and no barrier between those two was calculated.", "eV": {"r²SCAN+rVV10": 0.61, "HSE06-D3(BJ)": 0.61, "rev-vdW-DF2": 0.55, "RPBE": 0.53, "ωB97M-V": 0.8}, "agreement": "The slab's 4 methods with dispersion span 0.25 eV, or 41% of r²SCAN+rVV10's value.", "zero_point_term_to_add_eV": {"r²SCAN+rVV10": -0.1}}, {"quantity": "saddle's energy from the gas", "definition": "The energy of the saddle less that of the reactants apart. It's negative where the saddle lies below the gas's level.", "eV": {"r²SCAN+rVV10": -0.94, "HSE06-D3(BJ)": -1.06, "rev-vdW-DF2": -0.41, "RPBE": 2.64, "ωB97M-V": -1.06}, "agreement": "The slab's 4 methods with dispersion agree on the sign, and span 0.65 eV, or 69% of r²SCAN+rVV10's value. RPBE, without dispersion, has the opposite sign to r²SCAN+rVV10."}, {"quantity": "reverse barrier", "definition": "The energy of the saddle less that of the path's end.", "eV": {"r²SCAN+rVV10": 0.7, "HSE06-D3(BJ)": 0.71, "rev-vdW-DF2": 0.67, "RPBE": 0.75, "ωB97M-V": 0.84}, "agreement": "The slab's 4 methods with dispersion span 0.17 eV, or 24% of r²SCAN+rVV10's value.", "zero_point_term_to_add_eV": {"r²SCAN+rVV10": -0.17}}, {"quantity": "largest rise", "definition": "Each method's own largest rise from one state to a later one, between the reactants and the products, among the states that it calculated. In r²SCAN+rVV10 it's from the adsorbed complex to the saddle.", "eV": {"r²SCAN+rVV10": 0.61, "HSE06-D3(BJ)": 0.61, "rev-vdW-DF2": 0.55, "RPBE": 2.64, "ωB97M-V": 0.8}, "agreement": "The slab's 4 methods with dispersion span 0.25 eV, or 41% of r²SCAN+rVV10's value.", "zero_point_term_to_add_eV": {"r²SCAN+rVV10": -0.1}}, {"quantity": "adsorption energy", "definition": "The energy of the adsorbed complex less that of the reactants apart. It's negative where the gas binds, before it reacts. Only places near the reacting sites were searched.", "eV": {"r²SCAN+rVV10": -1.54, "HSE06-D3(BJ)": -1.67, "rev-vdW-DF2": -0.96, "RPBE": 2.11, "ωB97M-V": -1.86}, "agreement": "The slab's 4 methods with dispersion agree on the sign, and span 0.90 eV, or 58% of r²SCAN+rVV10's value. RPBE, without dispersion, has the opposite sign to r²SCAN+rVV10."}, {"quantity": "reaction energy", "definition": "The energy of the products apart less that of the reactants apart. It's negative where the step releases energy. The surface after was relaxed from this path's end, and may not be in its lowest form.", "eV": {"r²SCAN+rVV10": -1.12, "HSE06-D3(BJ)": -1.39, "rev-vdW-DF2": -0.81, "RPBE": 0.63, "ωB97M-V": -1.29}, "agreement": "The slab's 4 methods with dispersion agree on the sign, and span 0.58 eV, or 52% of r²SCAN+rVV10's value. RPBE, without dispersion, has the opposite sign to r²SCAN+rVV10."}, {"quantity": "reaction energy to the lowest product found", "definition": "The same equation's energy, to the lowest product of a separate search over sites and conformers, which a learned potential proposed and DFT relaxed. No path to that product was calculated. This case's series take this value. Its route or site, before it relaxed: at an NH₂ bonded to two Hf, with that group's own hydrogen. In it N117 is bonded to H121, Hf129, Hf101 and Hf98; Hf129 is bonded to N149, N140, N117, O114, N158 and O106. It's the lower of the two in r²SCAN+rVV10, but in RPBE the product of the plain reaction energy lies lower.", "eV": {"r²SCAN+rVV10": -1.32, "HSE06-D3(BJ)": -1.53, "rev-vdW-DF2": -0.87, "RPBE": 1.12, "ωB97M-V": -1.56}, "agreement": "The slab's 4 methods with dispersion agree on the sign, and span 0.69 eV, or 52% of r²SCAN+rVV10's value. RPBE, without dispersion, has the opposite sign to r²SCAN+rVV10."}, {"quantity": "reaction energy before anything leaves", "definition": "The energy of the path's end less that of the reactants apart.", "eV": {"r²SCAN+rVV10": -1.63, "HSE06-D3(BJ)": -1.77, "rev-vdW-DF2": -1.08, "RPBE": 1.89, "ωB97M-V": -1.9}, "agreement": "The slab's 4 methods with dispersion agree on the sign, and span 0.82 eV, or 50% of r²SCAN+rVV10's value. RPBE, without dispersion, has the opposite sign to r²SCAN+rVV10."}, {"quantity": "desorption energy of what leaves", "definition": "The energy of the products apart less that of the path's end. It includes the surface's relaxation afterwards, and no barrier to it was searched for.", "eV": {"r²SCAN+rVV10": 0.51, "HSE06-D3(BJ)": 0.38, "rev-vdW-DF2": 0.27, "RPBE": -1.27, "ωB97M-V": 0.61}, "agreement": "The slab's 4 methods with dispersion agree on the sign, and span 0.34 eV, or 67% of r²SCAN+rVV10's value. RPBE, without dispersion, has the opposite sign to r²SCAN+rVV10.", "zero_point_term_to_add_eV": {"r²SCAN+rVV10": -0.1}}], "rate_constants": {"about": "log₁₀ of rates in s⁻¹ over one saddle at one site, by harmonic transition-state theory. Each takes its method's energies, and r²SCAN+rVV10's quantum vibrations of the atoms that the zero-point terms cover, with those under 50 cm⁻¹ raised to that. The spread is that of the methods with dispersion. It isn't the whole error, since tunnelling, other paths, anharmonic motion and the other atoms' entropy are left out. None is given where a barrier is too low for the theory, or from a molecule that the method binds by under 3kT. They haven't been checked against measurements, and aren't rates of growth or etching.", "tables": [{"of": "From the adsorbed complex over the saddle. The molecule can desorb instead, so this doesn't rank gases by how readily they react.", "rates": [{"celsius": 100, "log10_per_second": {"r²SCAN+rVV10": 5.8, "HSE06-D3(BJ)": 5.8, "rev-vdW-DF2": 6.6, "RPBE": null, "ωB97M-V": 3.2}, "spread_in_decades": 3.4}, {"celsius": 200, "log10_per_second": {"r²SCAN+rVV10": 7.3, "HSE06-D3(BJ)": 7.2, "rev-vdW-DF2": 7.9, "RPBE": null, "ωB97M-V": 5.2}, "spread_in_decades": 2.7}, {"celsius": 300, "log10_per_second": {"r²SCAN+rVV10": 8.2, "HSE06-D3(BJ)": 8.2, "rev-vdW-DF2": 8.7, "RPBE": null, "ωB97M-V": 6.5}, "spread_in_decades": 2.2}, {"celsius": 400, "log10_per_second": {"r²SCAN+rVV10": 8.9, "HSE06-D3(BJ)": 8.9, "rev-vdW-DF2": 9.3, "RPBE": null, "ωB97M-V": 7.4}, "spread_in_decades": 1.9}]}, {"of": "Backwards from the path's end over the saddle. The molecule can desorb instead, so this doesn't rank gases by how readily they react.", "rates": [{"celsius": 100, "log10_per_second": {"r²SCAN+rVV10": 5.6, "HSE06-D3(BJ)": 5.4, "rev-vdW-DF2": 5.9, "RPBE": null, "ωB97M-V": 3.7}, "spread_in_decades": 2.2}, {"celsius": 200, "log10_per_second": {"r²SCAN+rVV10": 7.2, "HSE06-D3(BJ)": 7.0, "rev-vdW-DF2": 7.4, "RPBE": null, "ωB97M-V": 5.6}, "spread_in_decades": 1.8}, {"celsius": 300, "log10_per_second": {"r²SCAN+rVV10": 8.2, "HSE06-D3(BJ)": 8.1, "rev-vdW-DF2": 8.4, "RPBE": null, "ωB97M-V": 6.9}, "spread_in_decades": 1.5}, {"celsius": 400, "log10_per_second": {"r²SCAN+rVV10": 8.9, "HSE06-D3(BJ)": 8.8, "rev-vdW-DF2": null, "RPBE": null, "ωB97M-V": 7.8}}]}]}, "states": {"about": "All of these are r²SCAN+rVV10's, unless a key names another method. An atom's number is its place in the cell, and a bonded neighbour is any atom within about 1.3 times the sum of the covalent radii, which at a saddle can be a mere contact. Energies count from the surface before the step, with any arriving gas far away. An imaginary wavenumber is from DFT's curvature along a direction that the optimiser's model gave, so its size is a lower limit. Stiff vibrations are the harmonic ones above 1300 cm⁻¹, of the atoms around the reacting bonds alone. A slab's gap and edges are those of the whole thin slab at its k-points, surface states and underside included, so they aren't the material's own. Where a molecule has no bound empty level, its LUMO is a state of its box. The dipole is the whole cell's, and is positive where its positive end is on top.", "in_order": [{"state": "the surface before the step", "is": "a minimum", "lengths_Å": {"N117–H126": 1.01}, "stiff_vibrations_per_cm": [1566, 3496, 3582], "bonded_neighbours_Å": {"N117": "H121 1.01, H126 1.01, Hf101 2.20, Hf98 2.30", "H126": "N117 1.01"}, "bader_charges_e": {"N117": -1.33, "H126": 0.36}, "gap_eV": {"r²SCAN+rVV10": 4.27, "HSE06-D3(BJ)": 5.37}, "band_edges_from_the_vacuum_eV": {"r²SCAN+rVV10": {"highest_filled": -6.02, "lowest_empty": -1.75}, "HSE06-D3(BJ)": {"highest_filled": -6.7, "lowest_empty": -1.33}}, "dipole_e_Å": -0.01}, {"state": "the arriving gas", "is": "a molecule of HfC₈H₂₄N₄", "lengths_Å": {"Hf129–N140": 2.04}, "bonded_neighbours_Å": {"Hf129": "N131 2.03, N149 2.03, N158 2.04, N140 2.04", "N140": "C139 1.44, C141 1.45, Hf129 2.04"}, "bader_charges_e": {"Hf129": 2.4, "N140": -1.27}, "homo_lumo_gap_eV": {"r²SCAN+rVV10": 4.44, "HSE06-D3(BJ)": 4.79}}, {"state": "the adsorbed complex", "is": "a minimum off the path, the lowest that was found with the gas whole, which may lie at another site", "energy_eV": -1.54, "lengths_Å": {"Hf129–N140": 2.13, "Hf129–O114": 2.11, "N131–Hf101": 2.38}, "bonded_neighbours_Å": {"Hf101": "O95 2.07, O114 2.11, O107 2.12, O89 2.18, O88 2.30, N117 2.21, N131 2.38", "O114": "Hf97 2.10, Hf101 2.11, Hf129 2.11", "Hf129": "N149 2.05, N158 2.07, N140 2.13, N131 2.40, N120 2.76, O114 2.11", "N131": "C132 1.47, C130 1.47, Hf101 2.38, Hf129 2.40", "N140": "C141 1.45, C139 1.46, Hf129 2.13"}, "bader_charges_e": {"Hf101": 2.69, "O114": -1.36, "Hf129": 2.52, "N131": -1.25, "N140": -1.25, "sum over the atoms from the gas": 0.0}, "gap_eV": {"r²SCAN+rVV10": 2.46, "HSE06-D3(BJ)": 3.43}, "dipole_e_Å": -0.03, "other_bonds_since_the_reactants": "Hf101–N131, O114–Hf129 and N120–Hf129 formed"}, {"state": "the path's start", "is": "a minimum", "energy_eV": -1.18, "lengths_Å": {"H126–N140": 1.88, "Hf129–N117": 2.82, "N117–H126": 1.03, "Hf129–N140": 2.07}, "other_bonds_since_the_reactants": "Hf101–N158 and O114–Hf129 formed"}, {"state": "the saddle", "is": "a saddle", "energy_eV": -0.94, "lengths_Å": {"H126–N140": 1.35, "Hf129–N117": 2.39, "N117–H126": 1.25, "Hf129–N140": 2.21}, "angles_deg": {"N117–H126–N140": 155, "Hf129–N140–H126": 70, "H126–N117–Hf129": 64, "N140–Hf129–N117": 67}, "imaginary_wavenumber_per_cm": 982, "bonded_neighbours_Å": {"N117": "H121 1.02, H126 1.25, Hf101 2.21, Hf98 2.27, Hf129 2.39", "H126": "N117 1.25, N140 1.35, Hf129 2.17", "Hf129": "N149 2.06, N131 2.07, N140 2.21, N158 2.23, N117 2.39, H126 2.17, O114 2.33", "N140": "H126 1.35, C139 1.45, C141 1.45, Hf129 2.21"}, "bader_charges_e": {"N117": -1.51, "H126": 0.47, "Hf129": 2.5, "N140": -1.24}, "gap_eV": {"r²SCAN+rVV10": 2.82, "HSE06-D3(BJ)": 3.8}, "dipole_e_Å": 0.06, "other_bonds_since_the_reactants": "Hf101–N158 and O114–Hf129 formed"}, {"state": "the path's end", "is": "a minimum", "energy_eV": -1.63, "lengths_Å": {"H126–N140": 1.03, "Hf129–N117": 2.11, "N117–H126": 2.36, "Hf129–N140": 2.47}, "bonded_neighbours_Å": {"N117": "H121 1.02, Hf129 2.11, Hf101 2.19, Hf98 2.23", "H126": "N140 1.03", "Hf129": "N149 2.07, N131 2.08, N117 2.11, N158 2.20, N140 2.47, O114 2.59", "N140": "H126 1.03, C141 1.47, C139 1.47, Hf129 2.47"}, "bader_charges_e": {"N117": -1.53, "H126": 0.43, "Hf129": 2.49, "N140": -1.12}, "gap_eV": {"r²SCAN+rVV10": 3.15, "HSE06-D3(BJ)": 4.15}, "dipole_e_Å": 0.25, "other_bonds_since_the_reactants": "Hf101–N158 and O114–Hf129 formed"}, {"state": "the surface after the step", "is": "a minimum", "lengths_Å": {"Hf129–N117": 2.13}, "stiff_vibrations_per_cm": [3479], "bonded_neighbours_Å": {"N117": "H121 1.02, Hf129 2.13, Hf101 2.16, Hf98 2.26", "Hf129": "N131 2.04, N158 2.07, N149 2.08, N117 2.13, O114 2.30"}, "bader_charges_e": {"N117": -1.56, "Hf129": 2.47}, "gap_eV": {"r²SCAN+rVV10": 2.61, "HSE06-D3(BJ)": 3.58}, "band_edges_from_the_vacuum_eV": {"r²SCAN+rVV10": {"highest_filled": -4.66, "lowest_empty": -2.05}, "HSE06-D3(BJ)": {"highest_filled": -5.26, "lowest_empty": -1.68}}, "dipole_e_Å": -0.17, "other_bonds_since_the_reactants": "O114–Hf129 formed"}, {"state": "the leaving gas", "is": "a molecule of C₂H₇N", "lengths_Å": {"H126–N140": 1.01}, "bonded_neighbours_Å": {"H126": "N140 1.01", "N140": "H126 1.01, C139 1.45, C141 1.45"}, "bader_charges_e": {"H126": 0.34, "N140": -1.03}, "homo_lumo_gap_eV": {"r²SCAN+rVV10": 5.15, "HSE06-D3(BJ)": 5.61}}]}, "structures": {"about": "Positions in Å of the reacting groups and the atoms that hold them, with the vacuum along +z. The slab is periodic in its plane, so two bonded atoms may be printed a cell apart. The minima and saddles are r²SCAN+rVV10's.", "the path's start": "Hf98 6.78 7.94 15.92; Hf101 8.89 10.63 16.42; O114 7.28 11.54 17.35; N117 8.10 8.87 17.50; H121 8.87 8.21 17.54; H126 7.56 8.67 18.35; Hf129 7.54 10.74 19.54; C130 8.13 12.83 21.70; N131 8.23 11.43 21.35; C132 8.75 10.67 22.46; H133 7.56 12.97 22.63; H134 9.12 13.30 21.86; H135 7.62 13.40 20.92; H136 9.77 10.97 22.73; H137 8.78 9.60 22.22; H138 8.13 10.79 23.36; C139 5.60 8.34 20.09; N140 6.97 8.83 20.13; C141 7.87 7.76 20.51; H142 5.28 7.96 21.07; H143 4.92 9.13 19.77; H144 5.51 7.50 19.38; H145 8.91 8.09 20.51; H146 7.80 6.90 19.82; H147 7.65 7.39 21.52; C148 5.17 11.40 21.21; N149 5.72 11.64 19.88; C150 4.93 12.62 19.23; H151 5.73 10.63 21.74; H152 4.12 11.06 21.13; H153 5.17 12.31 21.82; H154 5.28 12.79 18.21; H155 3.87 12.31 19.18; H156 4.94 13.60 19.74; C157 10.11 12.34 19.17; N158 9.60 11.05 18.68; C159 10.46 10.04 19.31; H160 9.33 13.10 19.26; H161 10.51 12.22 20.19; H162 10.92 12.73 18.55; H163 10.30 9.04 18.90; H164 11.51 10.31 19.16; H165 10.31 10.00 20.40", "the saddle": "Hf98 6.78 7.95 15.94; Hf101 8.88 10.61 16.40; O114 7.27 11.54 17.33; N117 8.02 8.93 17.56; H121 8.82 8.30 17.65; H126 7.34 8.45 18.49; Hf129 7.50 10.42 19.36; C130 7.82 12.16 21.88; N131 8.09 10.87 21.29; C132 8.80 10.05 22.25; H133 7.27 12.07 22.83; H134 8.75 12.71 22.10; H135 7.22 12.79 21.21; H136 9.76 10.50 22.55; H137 9.02 9.06 21.85; H138 8.21 9.91 23.17; C139 5.51 7.90 19.85; N140 6.89 8.33 19.75; C141 7.78 7.33 20.31; H142 5.20 7.72 20.89; H143 4.85 8.67 19.44; H144 5.35 6.96 19.30; H145 8.83 7.59 20.10; H146 7.59 6.35 19.85; H147 7.67 7.23 21.39; C148 5.02 10.88 20.97; N149 5.67 11.29 19.73; C150 4.95 12.42 19.21; H151 5.56 10.07 21.45; H152 3.99 10.54 20.77; H153 4.95 11.72 21.68; H154 5.37 12.75 18.26; H155 3.89 12.16 19.05; H156 4.96 13.28 19.89; C157 9.88 12.29 19.25; N158 9.55 10.98 18.68; C159 10.51 10.04 19.26; H160 9.00 12.92 19.38; H161 10.30 12.18 20.26; H162 10.62 12.84 18.65; H163 10.40 9.04 18.85; H164 11.53 10.38 19.06; H165 10.41 9.99 20.35", "the path's end": "Hf98 6.80 7.96 15.95; Hf101 8.86 10.60 16.40; O114 7.25 11.52 17.27; N117 8.00 8.95 17.54; H121 8.71 8.23 17.69; H126 7.30 7.18 18.95; Hf129 7.56 9.98 19.33; C130 8.01 10.86 22.25; N131 8.28 9.82 21.28; C132 9.18 8.85 21.86; H133 7.50 10.47 23.15; H134 8.94 11.34 22.61; H135 7.37 11.64 21.83; H136 10.09 9.33 22.26; H137 9.51 8.12 21.12; H138 8.72 8.31 22.70; C139 5.40 7.63 19.28; N140 6.81 7.66 19.71; C141 6.95 6.85 20.93; H142 4.76 7.99 20.08; H143 5.28 8.30 18.43; H144 5.09 6.62 19.00; H145 8.00 6.62 21.11; H146 6.40 5.91 20.83; H147 6.56 7.40 21.78; C148 5.10 10.44 21.00; N149 5.79 10.94 19.82; C150 5.02 12.03 19.28; H151 5.65 9.62 21.47; H152 4.09 10.08 20.75; H153 4.98 11.23 21.76; H154 5.51 12.47 18.41; H155 4.00 11.71 18.98; H156 4.87 12.83 20.02; C157 9.51 12.27 19.45; N158 9.45 10.97 18.77; C159 10.59 10.20 19.28; H160 8.53 12.76 19.43; H161 9.79 12.14 20.50; H162 10.25 12.95 18.99; H163 10.55 9.16 18.94; H164 11.53 10.64 18.92; H165 10.61 10.21 20.37"}, "run_times": ["search for the step's paths with the learned potential PET-MAD and D3(BJ) (165 atoms): 7,286 s on 16 vCPUs (Intel Xeon).", "first guesses at the step's saddles with the learned potential PET-MAD and D3(BJ) (165 atoms): 952 s on 16 vCPUs (AMD EPYC).", "searches for saddles and their ends with a learned potential, and not DFT, 3 runs (165 atoms): 42 to 152 s each on one shared H100.", "turning groups about their bonds, with no energies: 5 s on 4 vCPUs (AMD EPYC).", "relaxations with a learned potential, and not DFT, 2 runs (155 to 165 atoms): 40 to 81 s each on one shared H100.", "checks of the proposed structures with the learned potential PET-MAD and D3(BJ), 2 runs (165 atoms): 84 to 374 s each on 8 vCPUs (AMD EPYC, Intel Xeon).", "r²SCAN+rVV10 relaxation in our DFT code, with the learned potential PET-MAD choosing the steps, 10 runs (128 to 165 atoms): 53 to 430 s each on 16 vCPUs (AMD EPYC, Intel Xeon).", "r²SCAN+rVV10 single point in our DFT code, with a search for lower electronic states, 13 runs (128 to 165 atoms): 112 to 242 s each on 16 vCPUs (AMD EPYC).", "r²SCAN+rVV10 relaxation of a molecule in our DFT code, with the learned potential PET-MAD choosing the steps (37 atoms): 97 s on 16 vCPUs (AMD EPYC).", "r²SCAN+rVV10 single point of a molecule in our DFT code, with a search for lower electronic states (37 atoms): 53 s on 16 vCPUs (AMD EPYC).", "r²SCAN+rVV10 search for saddles and their ends in our DFT code, with the learned potential PET-MAD choosing the steps (165 atoms): 1,165 s on 16 vCPUs (AMD EPYC).", "search for the lowest product with the learned potential PET-MAD and D3(BJ) (165 atoms): 1,126 s on 16 vCPUs (AMD EPYC).", "r²SCAN+rVV10 relaxation of a molecule in our DFT code, with the learned potential PET-MAD choosing the steps, 2 runs (10 atoms): 20 to 21 s each on 8 vCPUs (AMD EPYC).", "r²SCAN+rVV10 single point of a molecule in our DFT code, with a search for lower electronic states, 2 runs (10 atoms): 16 to 19 s each on 8 vCPUs (AMD EPYC).", "rev-vdW-DF2 single point in our DFT code, with a search for lower electronic states, 2 runs (128 to 155 atoms): 49 to 58 s each on 16 vCPUs (AMD EPYC).", "RPBE single point in our DFT code, with a search for lower electronic states, 2 runs (128 to 155 atoms): 50 to 103 s each on 16 vCPUs (AMD EPYC, Intel Xeon).", "HSE06-D3(BJ) single point in our DFT code, with a search for lower electronic states, 2 runs (128 to 155 atoms): 19 to 21 s each on one H200.", "ωB97M-V single point in our DFT code, with a search for lower electronic states, 2 runs (128 to 155 atoms): 40 to 42 s each on one H200.", "rev-vdW-DF2 single point of a molecule in our DFT code, with a search for lower electronic states (37 atoms): 39 s on 16 vCPUs (AMD EPYC).", "RPBE single point of a molecule in our DFT code, with a search for lower electronic states (37 atoms): 22 s on 16 vCPUs (AMD EPYC).", "HSE06-D3(BJ) single point of a molecule in our DFT code, with a search for lower electronic states (37 atoms): 14 s on one H200.", "ωB97M-V single point of a molecule in our DFT code, with a search for lower electronic states (37 atoms): 29 s on one H200.", "rev-vdW-DF2 single point of a molecule in our DFT code, with a search for lower electronic states (10 atoms): 15 s on 8 vCPUs (AMD EPYC).", "RPBE single point of a molecule in our DFT code, with a search for lower electronic states (10 atoms): 8 s on 8 vCPUs (AMD EPYC).", "HSE06-D3(BJ) single point of a molecule in our DFT code, with a search for lower electronic states (10 atoms): 19 s on 8 vCPUs (AMD EPYC).", "ωB97M-V single point of a molecule in our DFT code, with a search for lower electronic states (10 atoms): 45 s on 8 vCPUs (AMD EPYC).", "rev-vdW-DF2 single points on 4 structures in our DFT code, with a search for lower electronic states (165 atoms): 339 s on 16 vCPUs (AMD EPYC).", "RPBE single points on 4 structures in our DFT code, with a search for lower electronic states (165 atoms): 304 s on 16 vCPUs (AMD EPYC).", "HSE06-D3(BJ) single points on 4 structures in our DFT code, with a search for lower electronic states (165 atoms): 74 s on one H200.", "ωB97M-V single points on 4 structures in our DFT code, with a search for lower electronic states (165 atoms): 157 s on one H200.", "r²SCAN+rVV10 force constants by finite differences in our DFT code, 6 runs (37 to 165 atoms): 237 to 1,674 s each on 16 vCPUs (AMD EPYC, Intel Xeon).", "r²SCAN+rVV10 force constants by finite differences in our DFT code (10 atoms): 179 s on 8 vCPUs (AMD EPYC)."]}